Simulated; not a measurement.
{"formula": "C16H36Ag2N8O8", "space_group": "P-1", "property": "spin–orbit splittings at the band edges", "method": {"name": "r²SCAN with spin–orbit coupling", "program": "dft", "known_error": "In our tests on 11 semiconductors with no atom heavier than tellurium, r²SCAN's split-off energies were typically 5% under the measured ones (in Carrier and Wei, arXiv:cond-mat/0403409), while its gaps are usually too narrow, and its spin splittings have had only one test against measurement (Sakano et al., arXiv:1205.3005)."}, "notes": ["The bands, and so the gap, were made self-consistent with spin–orbit coupling, with no atom moved.", "The crystal has an inversion, which with time reversal keeps every level twofold, so no band's spins are split.", "Coordinates of k are in the reciprocal axes of the conventional cell.", "The remaining notes are on the crystal's structure and ground state.", "r²SCAN+rVV10 puts Cu's and Ag's filled d levels too high, so such a compound's gap is typically 0.6 to 1.1 eV too narrow, and can close."], "structure": {"cell": {"a": 6.529, "b": 9.091, "c": 9.974, "alpha": 74.03, "beta": 79.48, "gamma": 86.37}, "sites": [["Ag", "2i", 0.133, 0.0617, 0.3706], ["C", "2i", 0.0436, 0.7186, 0.445], ["C", "2i", 0.0645, 0.5546, 0.436], ["C", "2i", 0.1184, 0.9295, 0.8692], ["C", "2i", 0.1544, 0.6945, 0.8005], ["C", "2i", 0.273, 0.7108, 1.0091], ["C", "2i", 0.3637, 0.9089, 0.6637], ["C", "2i", 0.4817, 0.9238, 0.8737], ["C", "2i", 0.4814, 0.3113, 0.1953], ["O", "2i", 0.1355, 0.2324, 0.5137], ["O", "2i", 0.206, 0.7986, 0.4108], ["O", "2i", 0.2317, 0.3297, 0.9061], ["O", "2i", 0.4157, 0.3336, 0.6416], ["N", "2i", 0.1543, 0.863, 0.7457], ["N", "2i", 0.2773, 0.8781, 0.958], ["N", "2i", 0.3142, 0.6392, 0.8896], ["N", "2i", 0.472, 0.1427, 0.2494], ["H", "2i", 0.0019, 0.6595, 0.8639], ["H", "2i", 0.0344, 0.1063, 0.0688], ["H", "2i", 0.0091, 0.5521, 0.3392], ["H", "2i", 0.1215, 0.0542, 0.8287], ["H", "2i", 0.1189, 0.6762, 0.0697], ["H", "2i", 0.1852, 0.6445, 0.7106], ["H", "2i", 0.2283, 0.5202, 0.4249], ["H", "2i", 0.2675, 0.4316, 0.9097], ["H", "2i", 0.2997, 0.3243, 0.8108], ["H", "2i", 0.3281, 0.3019, 0.585], ["H", "2i", 0.3652, 0.0333, 0.6254], ["H", "2i", 0.3936, 0.6723, 0.0742], ["H", "2i", 0.3923, 0.8583, 0.5745], ["H", "2i", 0.3626, 0.3499, 0.1287], ["H", "2i", 0.399, 0.1168, 0.0606], ["H", "2i", 0.446, 0.7131, 0.3779], ["H", "2i", 0.4507, 0.3609, 0.2854], ["H", "2i", 0.4872, 0.0484, 0.8334]], "relaxed_in": "r²SCAN+rVV10", "starting_structure": "a measured one from the Crystallography Open Database"}, "values": {"r²SCAN_gap_without_the_coupling_eV": 3.83, "r²SCAN_gap_with_the_coupling_eV": 3.81, "valence_top_at": "near k = (0.08, 0.25, 0.58)", "conduction_bottom_at": "Γ", "valence_spin_splitting_meV": 0, "valence_spin_splitting_coefficient_α_eV_Å": 0, "conduction_spin_splitting_meV": 0, "conduction_spin_splitting_coefficient_α_eV_Å": 0}, "ground_state": {"method": "r²SCAN+rVV10", "program": "dft", "energy_above_hull_meV_per_atom": 182, "magnetic_order": "none"}, "notes_on_the_results": {"notes": ["Without the coupling, neither edge is a threefold level that lies clear of the other bands, so no split-off energy is given.", "The remaining notes are on the crystal's structure and ground state.", "Its volume ends 8% smaller than in the measured structure from which it began. The calculation leaves out thermal and zero-point expansion."]}, "run_times": {"this_property": ["r²SCAN single point, 2 runs (70 atoms): 13 s (24 k-points) and 25 s (80 k-points) on 16 vCPUs (AMD EPYC).", "r²SCAN single point with band energies, 2 runs (70 atoms, 24 k-points): 18 s (bands at 30 k-points) and 28 s (bands at 84 k-points) on 16 vCPUs (AMD EPYC).", "r²SCAN+SOC single point with band energies (70 atoms, 24 k-points, with a search for the band edges over many further k-points): 39 s on 16 vCPUs (AMD EPYC).", "Together these used 33 vCPU-minutes."]}}